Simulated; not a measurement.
{"formula": "Pd5Se8", "space_group": "F-43m", "property": "Bader charges", "method": {"name": "r²SCAN, with Bader's analysis of the density", "program": "our DFT code", "known_error": "In our tests on over 100 crystals, our DFT code's and VASP's mean charges of an element differed by 0.01 e in the median, and by about 0.3 e at most, in perchlorates, where our DFT code's match a calculation with all the electrons."}, "notes": ["Sites are numbered by element in the order of the structure's list, and are given only where an element's atoms differ by 0.05 e or more.", "A Bader charge is not an oxidation state: in a salt it's usually smaller, and in an alloy it also counts how the atoms share the space.", "Our own script averages the atoms' charges, and gives any maximum of the density on a bond between two like atoms of a non-metal or metalloid to those atoms.", "Electrons between the atoms, as in an electride, count as an atom's unless the density has a maximum there."], "values": {"mean_charges_e": {"Pd": 0.28, "Se": -0.17}, "charges_of_unlike_sites_e": {"Pd1": 0.12, "Pd2": 0.32}, "mean_basin_volumes_Å3": {"Pd": 17.1, "Se": 25.4}}, "structure": {"cell": {"a": 10.49}, "sites": [["Pd", "4a", 0, 0, 0], ["Pd", "16e", 0.3768, 0.3768, 0.3768], ["Se", "16e", 0.1359, 0.1359, 0.1359], ["Se", "16e", 0.6158, 0.6158, 0.6158]], "relaxed_in": "r²SCAN", "starting_structure": "a calculated one from the Alexandria database"}, "ground_state": {"method": "r²SCAN", "program": "our DFT code", "energy_above_hull_meV_per_atom": 45, "magnetic_order": "none"}, "run_times": {"this_property": ["Our DFT code, r²SCAN single point with Bader charges (13 atoms, 7×7×7 k-mesh): 32 s on 4 vCPUs (AMD EPYC)."]}}